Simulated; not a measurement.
{"formula": "CuZn2AlSe4", "space_group": "I-42m", "property": "Bader charges", "method": {"name": "r²SCAN, with Bader's analysis of the density", "program": "our DFT code", "known_error": "In our tests on over 100 crystals, our DFT code's and VASP's mean charges of an element differed by 0.01 e in the median, and by about 0.3 e at most, in perchlorates, where our DFT code's match a calculation with all the electrons."}, "notes": ["A Bader charge is not an oxidation state: in a salt it's usually smaller, and in an alloy it also counts how the atoms share the space.", "Our own script averages the atoms' charges, and gives any maximum of the density on a bond between two like atoms of a non-metal or metalloid to those atoms.", "The remaining notes are on the crystal's structure and ground state.", "r²SCAN puts Cu's and Ag's filled d levels too high, so such a compound's gap is typically 0.6 to 1.1 eV too narrow, and can close."], "values": {"mean_charges_e": {"Cu": 0.42, "Zn": 0.83, "Al": 2.22, "Se": -1.07}, "mean_basin_volumes_Å3": {"Cu": 15.5, "Zn": 14.5, "Al": 6.4, "Se": 31.6}}, "structure": {"cell": {"a": 5.631, "c": 11.186}, "sites": [["Cu", "2a", 0, 0, 0], ["Zn", "4d", 0, 0.5, 0.25], ["Al", "2b", 0, 0, 0.5], ["Se", "8i", 0.2486, 0.2486, 0.3782]], "relaxed_in": "r²SCAN", "starting_structure": "a calculated one, made by putting other elements into a structure from the Materials Project or the Crystallography Open Database and relaxing it with the learned potential PET-OMat"}, "ground_state": {"method": "r²SCAN", "program": "our DFT code", "energy_above_hull_meV_per_atom": 0, "magnetic_order": "none"}, "run_times": {"this_property": ["Our DFT code, r²SCAN single point with Bader charges (8 atoms, 245 k-points): 28 s on 4 vCPUs (Intel Xeon)."]}}